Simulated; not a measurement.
{"formula": "Ni2Cu13", "space_group": "P-1", "property": "relaxed structure and formation energy", "method": {"name": "r²SCAN", "program": "dft", "known_error": "On alloys and other crystals with few anions or none in our tests, it missed measured formation enthalpies by 0.05 eV per atom and volumes by 1.5% on average. Its competing phases and elements may have used any of our builds. Put on one zero, their energies agreed within 0.13 meV per atom in nine of ten, but about one magnetic run in fifty ended in another state."}, "notes": ["A learned potential took the relaxation's first steps, and DFT finished it. No distortion of lower symmetry was looked for, except any that an order of spins or orbitals brings, so the crystal may be unstable against one.", "The hull is built from a list of measured and predicted phases of these elements, in the same method. Most of those were relaxed by a learned potential and then loosely by DFT, which in a few left the potential's cell as it was.", "In our tests the cohesive energies of 22 transition metals missed by 0.4 eV per atom on average, and a compound carries its elements' errors in proportion.", "The states at the Fermi level are averaged over about 0.1 eV.", "A label such as Cu1 counts that element's sites, in the structure's order.", "The formation energy is relative to ferromagnetic fcc Ni and fcc Cu.", "Our list of phases has no other structure of this formula, so none was compared."], "values": {"formation_energy_eV_per_atom": 0.012, "energy_above_hull_meV_per_atom": 12, "cohesive_energy_eV_per_atom": 3.98, "band_gap_eV": 0.0, "states_at_fermi_level_per_eV_per_atom": 0.37, "unenhanced_sommerfeld_coefficient_mJ_per_K2_per_mol_of_atoms": 0.87, "density_g_per_cm3": 9.27, "volume_Å3_per_atom": 11.27, "magnetic_order": "none", "dimensions_of_bonding": 3, "is_polar": false, "nearest_neighbours_Å": {"Ni–Ni": 2.48, "Ni–Cu": 2.49, "Cu–Cu": 2.5}, "neighbours": {"Ni": "1 Ni at 2.48 Å and 11 Cu at 2.49 to 2.53 Å [cuboctahedron]", "Cu1 and Cu4": "12 Cu at 2.51 to 2.54 Å [cuboctahedron]", "Cu2": "10 Cu at 2.50 to 2.54 Å and 2 Ni at 2.51 Å [cuboctahedron]", "Cu3": "2 Ni at 2.49 and 2.50 Å and 10 Cu at 2.50 to 2.54 Å [cuboctahedron]", "Cu5 and Cu6": "3 Ni at 2.49 to 2.53 Å and 9 Cu at 2.50 to 2.53 Å [cuboctahedron]", "Cu7": "11 Cu at 2.50 to 2.54 Å and 1 Ni at 2.51 Å [cuboctahedron]"}, "lowest_mixture_of_other_formulas": [{"formula": "Cu", "share_of_atoms": 0.867}, {"formula": "Ni", "share_of_atoms": 0.133}], "energy_above_that_mixture_meV_per_atom": 12}, "structure": {"cell": {"a": 4.356, "b": 5.624, "c": 7.56, "alpha": 72.65, "beta": 73.14, "gamma": 82.44}, "sites": [["Ni", "2i", 0.1317, 0.803, 0.4672], ["Cu", "1a", 0, 0, 0], ["Cu", "2i", 0.0646, 0.402, 0.7305], ["Cu", "2i", 0.1998, 0.1983, 0.2021], ["Cu", "2i", 0.2663, 0.5997, 0.9333], ["Cu", "2i", 0.3318, 0.001, 0.6649], ["Cu", "2i", 0.4001, 0.4, 0.4015], ["Cu", "2i", 0.4663, 0.8, 0.1354]], "relaxed_in": "r²SCAN", "before_relaxation": {"source": "a calculated one from the Alexandria database", "space_group": "P-1", "cell": {"a": 4.431, "b": 5.683, "c": 7.632, "alpha": 72.96, "beta": 73.67, "gamma": 83.11}, "sites": [["Ni", "2i", 0.132, 0.8033, 0.4668], ["Cu", "1a", 0, 0, 0], ["Cu", "2i", 0.0648, 0.4024, 0.7298], ["Cu", "2i", 0.1997, 0.1981, 0.2021], ["Cu", "2i", 0.2662, 0.5996, 0.9338], ["Cu", "2i", 0.3319, 0.001, 0.6649], ["Cu", "2i", 0.4001, 0.3998, 0.4014], ["Cu", "2i", 0.4663, 0.7999, 0.1354]]}}, "notes_on_the_results": {"notes": ["The relaxed crystal is itself among the listed phases, one from Alexandria.", "No lower state came from starting with parallel or opposed spins."]}, "run_times": {"relaxation_and_ground_state": ["The learned potential PET-OMat, first guess at the structure, which DFT may not use (15 atoms): 13 s on 4 vCPUs (AMD EPYC).", "r²SCAN single point, 14 runs: from 7 s (15 atoms, 216 k-points, light settings) to 1.7 min (30 atoms, 120 k-points, spin-polarised, light settings) on 16 vCPUs, summing to 10 min.", "r²SCAN relaxation, 2 runs (15 atoms): 30 s (576 k-points, 4 steps) and 49 s (264 k-points, 6 steps) on 16 vCPUs.", "r²SCAN single point with band energies, 2 runs (15 atoms, 288 k-points, bands at 337 k-points): 20 to 45 s each on 16 vCPUs.", "Together these used 3.4 vCPU-hours."]}}